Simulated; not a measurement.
{"formula": "NaBO2", "space_group": "R-3c", "property": "relaxed structure and ground state", "method": {"name": "B3LYP", "program": "dft", "in_general": "The crystal is relaxed with density functional theory in a plane-wave PAW code, using B3LYP, a hybrid functional that was fitted to molecules, with a fifth of exact exchange, with spin. DFT starts from a learned potential's guess (PET-MAD or PET-OMat) where that lies near the starting structure, and from the starting structure too where the guess goes far. A few collinear magnetic orders are tried wherever a moment survives, and the relaxation keeps the starting symmetry unless such an order lowers it. All this is at 0 K, for perfectly ordered crystals, without zero-point energy, spin–orbit coupling, a Hubbard U or long-range dispersion forces. Here r²SCAN relaxes each crystal first and searches its magnetic orders. B3LYP then relaxes it again on a coarser k-mesh, and its energy is corrected to the usual mesh by the change that r²SCAN shows between the two. In HSE06, where we tested it, that leaves an error of about 2 meV per atom in an insulator, and up to 20 in a metal. Where both functionals give a crystal no moments and a gap of over 0.15 eV, and r²SCAN shows that the coarser mesh displaces its structure, that is corrected in the same way."}, "values": {"volume_Å3_per_atom": 11.24, "density_g_per_cm3": 2.43, "formation_energy_eV_per_atom": -2.489, "band_gap_eV": 6.14, "least_direct_gap_eV": 6.14, "magnetic_order": "none"}, "structure": {"cell": {"a": 11.908, "c": 6.592}, "sites": [["Na", "18e", 0.4341, 0, 0.25], ["B", "18e", 0.1211, 0, 0.25], ["O", "18e", 0.2307, 0, 0.25], ["O", "18e", 0.884, 0, 0.25]], "relaxed_in": "B3LYP", "starting_structure": "a calculated one from the Materials Project", "before_relaxation": {"space_group": "R-3c", "cell": {"a": 11.839, "c": 6.311}, "sites": [["Na", "18e", 0.4368, 0, 0.25], ["B", "18e", 0.1218, 0, 0.25], ["O", "18e", 0.2323, 0, 0.25], ["O", "18e", 0.8832, 0, 0.25]]}}, "notes_on_the_results": {"notes": ["Relaxed NaBO₂: space group R-3c, 24 atoms in the primitive cell, 11.24 Å³ per atom, 2.43 g/cm³", "Neighbours: Na has 7 O at 2.42 to 2.64 Å. B has 3 O (1 at 1.31 and 2 at 1.41 Å). O1 has 1 B at 1.31 Å and 5 Na (1 at 2.42, 2 at 2.51 and 2 at 2.64 Å). O2 has 2 B at 1.41 Å (124° apart) and 2 Na at 2.50 Å. The shortest Na–B distance is 2.87 Å and Na–Na 3.02 Å.", "Formation energy: −2.489 eV per atom, from bcc Na (space group Im-3m), α-rhombohedral B (space group R-3m) and O₂ molecules.", "Magnetism: no moments.", "r²SCAN had relaxed the crystal to 10.74 Å³ per atom.", "Band gap (B3LYP): 6.14 eV, direct, at Γ. On this structure r²SCAN's gap is 4.70 eV, and direct."]}, "run_times": {"this_calculation": ["The learned potential PET-MAD, first guess at the structure, which DFT may not use (24 atoms): 12 s on 4 vCPUs (Intel Xeon).", "r²SCAN single point, 4 runs (24 atoms): from 4 s (3×3×3 k-mesh) to 33 s (175 k-points) on 4 vCPUs, summing to 63 s.", "r²SCAN relaxation (24 atoms, 54 k-points, 5 steps): 8 s on 4 vCPUs (AMD EPYC 9R45).", "B3LYP relaxation (24 atoms, 3×3×3 k-mesh, 7 steps): 40 s on 16 vCPUs (AMD EPYC).", "r²SCAN single point with band energies (24 atoms, 32 k-points, bands at 48 k-points): 4 s on 16 vCPUs (AMD EPYC).", "r²SCAN single point with band energies (24 atoms, 32 k-points, bands at 3 k-points): 6 s on 4 vCPUs (AMD EPYC).", "B3LYP single point (24 atoms, 3×3×3 k-mesh): 8 s on 16 vCPUs (AMD EPYC).", "Together these used 20 vCPU-minutes."]}}